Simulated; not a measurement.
{"formula": "Tm5Sb3", "space_group": "P6_3/mcm", "property": "orbital make-up of the electronic states", "method": {"name": "r²SCAN+rVV10, with Löwdin's projections of the states", "program": "our DFT code", "known_error": "In our tests on 61 crystals, our DFT code and VASP agreed within 0.05 eV on a centre and 1 point on a share nine times in ten, but another choice of orbitals often changes a share by 10 to 60% of itself, and typically moves a centre by 0.1 eV, or by 0.3 for an early metal's d and 0.7 for a metal's p."}, "notes": ["Our DFT code projects the states on free atoms' orbitals, made orthogonal by Löwdin's method, and our own script averages over energy, so counts and shares are approximate.", "A shell's centre is the mean energy of the middle 80% of its filled states, over all its element's atoms, and its marks are the means around their 10% and 90% points. Its count includes its share of the bonds, so a formally empty shell has one too.", "Energies are from the Fermi level, and states are counted down to −17 eV. A shell may have gaps between its marks, so its centre is a mean and needn't be a level. Weight in a distant band can pull a mark far out, and the centre too.", "Densities of states are of both spins, and are converged to about 5%, except beside narrow peaks and in dips. Those at the Fermi level are averaged over about 0.1 eV, so beside a steep edge they take in its tail.", "The rest of the states lies in shells that aren't named, such as most elements' outer s, or in no orbital, as between the atoms. Most metals' empty p shells aren't projected on, so their neighbours' counts and shares take in part of that weight.", "The d shell of Tm is wide enough to take in part of the neighbours' states, so its weight in the filled states and at the Fermi level can be too high.", "These states are calculated without spin–orbit coupling, which would split Sb 5p.", "The remaining notes are on the crystal's structure and ground state.", "Tm is calculated as trivalent, with its 4f electrons held in the core, so their moment and levels are left out. Its PAW file is pslibrary's, regenerated with an added f projector that was set by agreement with VASP.", "The ground state's values with spin–orbit coupling are our DFT code's without it, plus the changes that VASP finds in r²SCAN, since our DFT code can't add it with our PAW files that hold 4f electrons in the core."], "caution": "The crystal's structure or ground state is in some doubt; see the notes after the results.", "structure": {"cell": {"a": 8.779, "c": 6.148}, "sites": [["Tm", "4d", "1/3", "2/3", 0], ["Tm", "6g", 0.2468, 0, 0.25], ["Sb", "6g", 0.6117, 0, 0.25]], "relaxed_in": "r²SCAN+rVV10", "starting_structure": "a calculated one from the Materials Project"}, "values": {"filled_shells": {"Tm 5d": {"electrons_per_atom": 2.2, "centre_eV": -2.2, "lower_mark_eV": null, "upper_mark_eV": -0.2}, "Sb 5s": {"electrons_per_atom": 1.4, "centre_eV": -10.22, "lower_mark_eV": -11.0, "upper_mark_eV": -8.3}, "Sb 5p": {"electrons_per_atom": 3.7, "centre_eV": -3.49, "lower_mark_eV": -5.1, "upper_mark_eV": -2.1}}, "states_at_the_fermi_level_per_eV_per_atom": 0.67, "mean_states_per_eV_per_atom_in_ranges_from_the_fermi_level": {"−1.5 to 0 eV": 0.5, "−0.3 to 0 eV": 0.68, "0 to 0.3 eV": 0.59, "0 to 1.5 eV": 0.7}, "shares_at_the_fermi_level_percent": {"Tm 5d": 87, "Sb 5p": 5, "the rest": 7}, "states_at_the_fermi_level_per_eV_per_atom_of_its_element": {"Tm 5d": 0.94, "Sb 5s": 0.008, "Sb 5p": 0.094}}, "ground_state": {"method": "r²SCAN+rVV10", "program": "our DFT code", "energy_above_hull_meV_per_atom": 0, "magnetic_order_without_4f_moments": "ferromagnetic", "kind_of_order_is_decided_in_this_method": false}, "notes_on_the_results": {"notes": ["Part of Tm 5d lies far down, among the s bands, which pull its lower mark down to −7.2 eV, so that isn't given as a value.", "Within 1.5 eV of the Fermi level the density of states, per eV and atom and averaged over about 0.1 eV, is highest (1.03) at +1.15 eV. Within 1.5 eV of the Fermi level it is lowest (0.043) at the lower end of that range.", "The remaining notes are on the crystal's structure and ground state.", "The magnetic order is undecided, since a rougher run with opposed spins, which are slight within the atomic spheres, ended near or below parallel spins and wasn't followed up. DFT often gives a metal weak moments, outside its 4f shells, that the real one lacks, so this one's may not be real. In the real crystal, ordered 4f spins can induce such weak moments, and set their order."]}, "run_times": {"this_property": ["Our DFT code, r²SCAN+rVV10 single point with density of states (16 atoms, 150 k-points, 891-point k-mesh for the density of states, spin-polarised): 75 s on 16 vCPUs (AMD EPYC)."]}}